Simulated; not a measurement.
{"formula": "SrLaAgSi3", "space_group": "Fmmm", "property": "Bader charges", "method": {"name": "r²SCAN, with Bader's analysis of the density", "program": "our DFT code", "known_error": "In our tests on over 100 crystals, our DFT code's and VASP's mean charges of an element differed by 0.01 e in the median, and by about 0.3 e at most, in perchlorates, where our DFT code's match a calculation with all the electrons."}, "notes": ["A Bader charge is not an oxidation state: in a salt it's usually smaller, and in an alloy it also counts how the atoms share the space.", "Our own script averages the atoms' charges, and gives any maximum of the density on a bond between two like atoms of a non-metal or metalloid to those atoms.", "Electrons between the atoms, as in an electride, count as an atom's unless the density has a maximum there."], "values": {"mean_charges_e": {"Sr": 1.37, "La": 1.51, "Ag": -0.79, "Si": -0.7}, "mean_basin_volumes_Å3": {"Sr": 18.9, "La": 23.9, "Ag": 24.3, "Si": 24.1}}, "structure": {"cell": {"a": 8.47, "b": 9.084, "c": 14.496}, "sites": [["Sr", "8h", 0, 0.2473, 0], ["La", "8f", 0.25, 0.25, 0.25], ["Ag", "8i", 0, 0, 0.3358], ["Si", "8i", 0, 0, 0.1651], ["Si", "16n", 0.2432, 0, 0.0829]], "relaxed_in": "r²SCAN", "starting_structure": "a calculated one from the Open Quantum Materials Database"}, "ground_state": {"method": "r²SCAN", "program": "our DFT code", "energy_above_hull_meV_per_atom": 39, "magnetic_order": "none"}, "notes_on_the_results": {"notes": ["The remaining notes are on the crystal's structure and ground state.", "Another structure of this formula, one from OQMD in space group Fmmm too but with its atoms arranged differently, lies 39 meV per atom below the crystal."]}, "run_times": {"this_property": ["Our DFT code, r²SCAN single point with Bader charges (12 atoms, 360 k-points): 7 s on 16 vCPUs (AMD EPYC)."]}}